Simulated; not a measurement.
{"formula": "Tb4N2Se3", "space_group": "C2/m", "property": "dielectric response", "method": {"name": "r²SCAN perturbation theory, at 0 K", "program": "our DFT code", "known_error": "In our tests against measurements, in r²SCAN, electronic permittivities of main-group and closed-shell compounds were typically 4% too high (65 crystals), and static ones under 20 were 4% off (85, mostly measured at room temperature), but no tested crystal had 4f in the core without being an oxide."}, "notes": ["The indices and the reflectance, at normal incidence, hold well below the gap and above the vibrations, and the polarisability is by Clausius and Mossotti's relation. A single permittivity is a mean over directions, and the single index and the reflectance follow from the mean electronic permittivity. The principal indices are listed lowest first, and the birefringence is their spread.", "Tensors have x along a and y in the plane of a and b, and a Born tensor is that of the atom at its site's listed position, with a row for each direction of the field. An element's sites are numbered in the structure's order.", "The listed frequencies are harmonic, at Γ and transverse, with each degenerate set given once. Stability away from Γ wasn't calculated.", "The remaining notes are on the crystal's structure and ground state.", "Tb is calculated as trivalent, with its 4f electrons held in the core, so their moment and levels are left out. Its PAW file is pslibrary's, regenerated with an added f projector that was set by agreement with VASP.", "The gap in r²SCAN is typically 20 to 30% too narrow, by our tests."], "caution": "Some of these results are doubtful; see the notes after them.", "values": {"static_permittivity": 15.3, "electronic_permittivity": 6.49, "ionic_permittivity": 8.82, "refractive_index": 2.55, "principal_refractive_indices": [2.48, 2.561, 2.6], "birefringence": 0.12, "reflectance_below_the_gap": 0.19, "electronic_polarisability_Å3_per_formula_unit": 32.2, "static_permittivity_tensor": [[14.2, 0, 1.4], [0, 17.2, 0], [1.4, 0, 14.6]], "electronic_permittivity_tensor": [[6.53, 0, -0.11], [0, 6.76, 0], [-0.11, 0, 6.18]], "born_charges_e": [{"site": "Tb1", "mean": 3.78, "tensor": [[2.77, 0, -0.53], [0, 4.2, 0], [-0.45, 0, 4.36]]}, {"site": "Tb2", "mean": 3.65, "tensor": [[4.36, 0, 0.57], [0, 3.56, 0], [0.53, 0, 3.02]]}, {"site": "N", "mean": -3.72, "tensor": [[-3.06, 0, -0.75], [0, -3.57, 0], [-0.68, 0, -4.53]]}, {"site": "Se1", "mean": -2.49, "tensor": [[-2.5, 0, 0.78], [0, -2.59, 0], [0.51, 0, -2.39]]}, {"site": "Se2", "mean": -2.46, "tensor": [[-2.82, 0, 0.32], [0, -2.9, 0], [0.35, 0, -1.65]]}], "infrared_active_frequencies_cm-1": [70, 83, 104, 146, 152, 157, 168, 176, 187, 337, 471, 574], "permittivity_that_each_adds": [1.79, 0.46, 0.34, 0.2, 0.38, 1.28, 0.11, 1.46, 0.23, 1.35, 0.41, 0.83], "other_optical_frequencies_cm-1": [73, 79, 96, 112, 117, 147, 155, 189, 194, 396, 402, 652], "highest_polar_longitudinal_frequency_cm-1": 683}, "structure": {"cell": {"a": 13.35, "b": 3.936, "c": 10.29, "beta": 129.61}, "sites": [["Tb", "4i", 0.2433, 0, 0.3596], ["Tb", "4i", 0.4422, 0, 0.1516], ["N", "4i", 0.352, 0, 0.6378], ["Se", "2a", 0, 0, 0], ["Se", "4i", 0.166, 0, 0.7721]], "relaxed_in": "r²SCAN", "starting_structure": "a measured one from the Crystallography Open Database"}, "ground_state": {"method": "r²SCAN", "program": "our DFT code", "energy_above_hull_meV_per_atom": 0, "magnetic_order_without_4f_moments": "none"}, "notes_on_the_results": {"notes": ["The k-mesh may be coarse for the vibrations. It wasn't refined further, since a small error in their forces would change the static permittivity by under 4%.", "Of the 8.82 that the ions add to the mean permittivity, 1.79 comes from the vibration at 70 cm⁻¹ (kinetic energy 78% Se and 21% Tb), 1.46 from that at 176 cm⁻¹ (64% Se and 35% Tb) and 1.35 from that at 337 cm⁻¹ (96% N). The polar vibrations' mean frequency, weighted by what each adds and taken over inverse squares, is 120 cm⁻¹.", "The lowest optical vibration's kinetic energy is 78% Se and 21% Tb, and the highest one's 98% N.", "The structure's symmetry forbids piezoelectricity.", "The remaining notes are on the crystal's structure and ground state.", "Learned potentials relaxed some other structures of this formula and put them higher, and DFT didn't calculate them, so one may still be lower."]}, "run_times": {"this_property": ["Our DFT code, r²SCAN DFPT Γ-point phonons, permittivity and Born charges with their ground state (9 atoms, 81 k-points, 160-point k-mesh for the field's response in a reduced basis, 576-point k-mesh for the sum of the electric susceptibility): 7.3 min on 16 vCPUs (AMD EPYC)."]}}